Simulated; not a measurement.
{"formula": "Mn4Nb2O9", "space_group": "P-3c1", "property": "relaxed structure and ground state", "method": {"name": "r²SCAN0", "program": "dft", "in_general": "The crystal is relaxed with density functional theory in a plane-wave PAW code, using r²SCAN0, a hybrid of r²SCAN with a quarter of exact exchange, with spin. DFT starts from a learned potential's guess (PET-MAD or PET-OMat) where that lies near the starting structure, and from the starting structure too where the guess goes far. A few collinear magnetic orders are tried wherever a moment survives, and the relaxation keeps the starting symmetry unless such an order lowers it. All this is at 0 K, for perfectly ordered crystals, without zero-point energy, spin–orbit coupling, a Hubbard U or long-range dispersion forces. Here r²SCAN relaxes each crystal first and searches its magnetic orders. r²SCAN0 then relaxes it again on a coarser k-mesh, and its energy is corrected to the usual mesh by the change that r²SCAN shows between the two. In HSE06, where we tested it, that leaves an error of about 2 meV per atom in an insulator, and up to 20 in a metal. Where both functionals give a crystal no moments and a gap of over 0.15 eV, and r²SCAN shows that the coarser mesh displaces its structure, that is corrected in the same way."}, "structure": {"cell": {"a": 5.297, "c": 14.237}, "sites": [["Mn", "4d", "1/3", "2/3", 0.0183], ["Mn", "4d", "1/3", "2/3", 0.3023], ["Nb", "4c", 0, 0, 0.1424], ["O", "6f", 0.277, 0, 0.25], ["O", "12g", 0.0278, 0.3345, 0.9139]], "relaxed_in": "r²SCAN0", "starting_structure": "a measured one from the Crystallography Open Database", "before_relaxation": {"space_group": "P-3c1", "cell": {"a": 5.329, "c": 14.315}, "sites": [["Mn", "4d", "1/3", "2/3", 0.019], ["Mn", "4d", "1/3", "2/3", 0.3034], ["Nb", "4c", 0, 0, 0.1426], ["O", "6f", 0.276, 0, 0.25], ["O", "12g", 0.028, 0.336, 0.914]]}}, "values": {"volume_Å3_per_atom": 11.53, "density_g_per_cm3": 5.28, "formation_energy_eV_per_atom": -2.594, "band_gap_eV": 4.77, "least_direct_gap_eV": 4.77, "magnetic_order": "antiferromagnetic", "net_spin_moment_μB_per_formula_unit": 0.0, "largest_atomic_spin_moment_μB": 4.26}, "measured": ["Measured at an unlisted temperature: a = 5.329 Å and c = 14.315 Å (Rohweder and Müller-Buschbaum, Journal of the Less Common Metals, 1988; COD 2002395). The relaxed volume is 1.7% smaller. In the measured cell, the relaxed fractional coordinates put every atom within 0.02 Å of its measured place."], "notes_on_the_results": {"notes": ["Relaxed Mn₄Nb₂O₉: space group P-3c1, 30 atoms in the primitive cell, 11.53 Å³ per atom, 5.28 g/cm³", "Neighbours: Mn1 has 6 O (3 at 2.14 and 3 at 2.25 Å) [MnO₆ octahedron, angles 81 to 101°]. Mn2 has 6 O (3 at 2.07 and 3 at 2.32 Å) [MnO₆ octahedron, uneven bonds, angles 78 to 108°]. Nb has 6 O (3 at 1.88 and 3 at 2.12 Å) [NbO₆ octahedron, uneven bonds, angles 74 to 103°]. O1 has 2 Mn at 2.07 Å and 2 Nb at 2.12 Å. O2 has 1 Nb at 1.88 Å and 3 Mn (1 at 2.14, 1 at 2.25 and 1 at 2.32 Å). The shortest Nb–Nb distance is 3.06 Å, Mn–Mn 3.08 Å and Mn–Nb 3.16 Å.", "Formation energy: −2.594 eV per atom, from antiferromagnetic δ-Mn (space group Im-3m, not its usual form), bcc Nb (space group Im-3m) and O₂ molecules.", "Magnetism: antiferromagnetic, with no net moment. Spins are parallel out to 3.08 Å, and opposed in all of the Mn1–Mn1 pairs at 3.10 Å and in all of the Mn2–Mn2 pairs at 3.40 Å. The spins form alternating (100) layers, 1.5 to 3.1 Å apart. The moments within atomic spheres, whose radii are about 0.4 of each atom's shortest bond and so grow with it, are Mn1 ±4.26, Mn2 ±4.17 μB. r²SCAN searched the magnetic orders from 52 collinear starts, and its best with opposed spins was then relaxed in r²SCAN0, as were parallel spins. In r²SCAN0 it lies 36 meV per Mn below them. In r²SCAN itself, the best order with opposed spins lies 70 meV per Mn below parallel spins.", "r²SCAN had relaxed the crystal to 11.53 Å³ per atom.", "Band gap (r²SCAN0): 4.77 eV, direct, at Γ. On this structure r²SCAN's gap is 2.14 eV, and direct."]}, "run_times": {"this_calculation": ["The learned potential PET-OMat, first guess at the structure, which DFT may not use (30 atoms): 15 s on 4 vCPUs (Intel Xeon).", "r²SCAN single point, 13 runs (30 atoms, 36 k-points, spin-polarised): from 13 s to 35 s (both of those: light settings) on 4 vCPUs, summing to 4.9 min.", "r²SCAN single point, 46 runs (spin-polarised): from 4 s (30 atoms, 36 k-points, light settings) to 24 s (60 atoms, 18 k-points, light settings) on 16 vCPUs, summing to 7.5 min.", "r²SCAN relaxation, 2 runs (30 atoms, 36 k-points, spin-polarised): 10 s (7 steps) and 14 s (6 steps) on 16 vCPUs (AMD EPYC).", "r²SCAN0 single point, 2 runs (30 atoms, 36 k-points, spin-polarised): 54 s to 2.1 min each on 32 vCPUs (Intel Xeon).", "r²SCAN0 single point (30 atoms, 36 k-points, spin-polarised): 61 s on 16 vCPUs (AMD EPYC).", "PBEsol+U single point, 2 runs (30 atoms, 9 k-points, spin-polarised): 6 to 8 s each on 4 vCPUs (AMD EPYC).", "r²SCAN0 single point, 2 runs (30 atoms, 36 k-points, spin-polarised): 2.4 to 4.5 min each on 32 vCPUs (Intel Xeon).", "r²SCAN0 relaxation, 2 runs (30 atoms, 36 k-points, spin-polarised): 3.5 min (5 steps) and 3.6 min (6 steps) on 32 vCPUs (Intel Xeon).", "r²SCAN single point with band energies, 2 runs (30 atoms, 144 k-points, spin-polarised): 15 s (bands at 4 k-points) and 38 s (bands at 48 k-points) on 16 vCPUs (AMD EPYC).", "Together these used 12 vCPU-hours."]}}